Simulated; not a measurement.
{"formula": "Ba2(OH)2BrCl", "space_group": "P3m1", "property": "effective masses", "method": {"name": "r²SCAN without spin–orbit coupling or phonons, as the bare bands' conductivity masses, averaged over each edge's carriers at 300 K", "program": "The DFT code and BoltzTraP2 26.3.1", "known_error": "We have no test on bands as narrow as its holes', whose masses depend strongly on the functional, and whose real carriers often hop as small polarons, while in our tests the electrons' masses of 12 semiconductors were 8% off HSE06's."}, "notes": ["A carrier's mass is the harmonic mean over directions.", "The distance to the next band is the least at one k-point, among the states within 0.1 eV of the edge.", "Values are capped at 50 mₑ. A heavier mass is only rough, and the interpolation's noise can make it far too light.", "The remaining notes are on the crystal's structure and ground state.", "The gap in r²SCAN is typically 20 to 30% too narrow, by our tests."], "caution": "Some of these results are doubtful; see the notes after them.", "values": {"electron_mass_mₑ": 0.43, "electron_density_of_states_mass_mₑ": 0.42, "effective_density_of_conduction_states_at_300_K_per_cm3": 6.9e+18, "conduction_bottom_at": "Γ", "distance_to_the_next_conduction_band_eV": 0.62, "hole_mass_mₑ": 7.9, "hole_masses_by_direction_mₑ": {"in the ab plane": 5.4, "along c": "over 50"}, "hole_density_of_states_mass_mₑ": 11, "effective_density_of_valence_states_at_300_K_per_cm3": 9.1e+20, "valence_top_at": "H", "distance_to_the_next_valence_band_eV": 0.0}, "structure": {"cell": {"a": 4.464, "c": 10.625}, "sites": [["Ba", "1a", 0, 0, 0], ["Ba", "1b", "1/3", "2/3", 0.4833], ["O", "1c", "2/3", "1/3", 0.4206], ["O", "1c", "2/3", "1/3", 0.9371], ["H", "1c", "2/3", "1/3", 0.3296], ["H", "1c", "2/3", "1/3", 0.8461], ["Br", "1a", 0, 0, 0.6849], ["Cl", "1b", "1/3", "2/3", 0.1827]], "relaxed_in": "r²SCAN", "starting_structure": "a calculated one from the Open Quantum Materials Database"}, "ground_state": {"method": "r²SCAN", "program": "dft", "energy_above_hull_meV_per_atom": 13, "magnetic_order": "none"}, "notes_on_the_results": {"notes": ["Holes, whose edge lies at H: 5.43 mₑ in the ab plane and 72 along c, with a harmonic mean of 7.85. Their density-of-states mass, with all bands and valleys, is 10.9 mₑ. At the edge's own wavevector, the next band lies 0.11 eV lower. Among the states within 0.1 eV of the edge, that vertical distance falls to zero.", "HSE06 puts the valence top at Γ, so the holes' masses may differ from these.", "With spin–orbit coupling the valence top is at Γ, so the holes' masses may differ from these."]}, "run_times": {"this_property": ["r²SCAN single point with band energies, 3 runs (8 atoms, 75 k-points): from 13 s (bands at 49 k-points) to 21 s (bands at 141 k-points) on 4 vCPUs (Intel Xeon), summing to 55 s.", "r²SCAN single point with band energies, 2 runs (8 atoms, 75 k-points, bands at 320 k-points): 13 s each on 16 vCPUs (Intel Xeon).", "BoltzTraP2, band interpolation and Boltzmann transport (8 atoms, 5 bands, 193 irreducible k-points): 6 s on 4 vCPUs (Intel Xeon).", "Together these used 11 vCPU-minutes."]}}